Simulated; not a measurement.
{"formula": "KLi3Pa4O12", "space_group": "Im-3", "property": "relaxed structure and formation energy", "method": {"name": "r²SCAN", "program": "dft", "known_error": "On compounds of Pa to Cm in our tests, with or without rVV10, it missed over 50 measured formation enthalpies by 0.07 to 0.08 eV per atom and 147 volumes by 2.2% on average. Its competing phases and elements may have used any of our builds. Put on one zero, their energies agreed within 0.13 meV per atom in nine of ten, but about one magnetic run in fifty ended in another state."}, "notes": ["A learned potential took the relaxation's first steps, and DFT finished it. No distortion of lower symmetry was looked for, except any that an order of spins or orbitals brings, so the crystal may be unstable against one.", "The values with spin–orbit coupling rest on a further run, with no atom moved. All the others leave it out. With Pa to Cm we haven't tested the coupling's effect on the formation energy against measurement, and it can differ much between functionals and between programs.", "The hull is built from a list of measured and predicted phases of these elements, in the same method. Most of those were relaxed by a learned potential and then loosely by DFT, which in a few left the potential's cell as it was.", "In our tests the cohesive energies of Th to Cm missed by up to 1 eV per atom.", "The formation energy is relative to bcc K, bcc Li, tetragonal Pa and O₂ molecules.", "Our list of phases has no other structure of this formula, so none was compared.", "Few compounds of Pa have been made, so a missing competing phase is likelier than usual.", "Protactinium has no stable isotope, so this crystal is radioactive.", "Where empty 5f levels set the gap, that in r²SCAN can be far narrower than a hybrid functional's, and we haven't tested it against measurement.", "With spin–orbit coupling a gap in r²SCAN is usually too narrow, so it needn't be nearer the real one than the gap without."], "structure": {"cell": {"a": 8.201}, "sites": [["K", "2a", 0, 0, 0], ["Li", "6b", 0, 0.5, 0.5], ["Pa", "8c", 0.25, 0.25, 0.25], ["O", "24g", 0, 0.1788, 0.3074]], "relaxed_in": "r²SCAN", "before_relaxation": {"source": "a calculated one from the Alexandria database", "space_group": "Im-3", "cell": {"a": 8.262}, "sites": [["K", "2a", 0, 0, 0], ["Li", "6b", 0, 0.5, 0.5], ["Pa", "8c", 0.25, 0.25, 0.25], ["O", "24g", 0, 0.1809, 0.3061]]}}, "values": {"formation_energy_eV_per_atom": -3.329, "energy_above_hull_meV_per_atom": 74, "cohesive_energy_eV_per_atom": 6.59, "band_gap_eV": 3.54, "gap_is_direct": true, "least_direct_gap_eV": 3.54, "density_g_per_cm3": 7.08, "volume_Å3_per_atom": 13.79, "magnetic_order": "none", "formation_energy_with_spin_orbit_eV_per_atom": -3.351, "band_gap_with_spin_orbit_eV": 2.99, "least_direct_gap_with_spin_orbit_eV": 3.07, "dimensions_of_bonding": 3, "is_polar": false, "nearest_neighbours_Å": {"Li–O": 2.16, "Pa–O": 2.18, "K–O": 2.92}, "neighbours": {"K": "12 O at 2.92 Å [KO₁₂ icosahedron]", "Li": "4 O at 2.16 Å [LiO₄ square, angles 86 to 94°]", "Pa": "6 O at 2.18 Å [PaO₆ octahedron]", "O": "1 Li at 2.16 Å, 2 Pa at 2.18 Å and 1 K at 2.92 Å"}, "shortest_distances_of_other_pairs_Å": {"K–Pa": 3.55, "Li–Pa": 3.55}, "lowest_mixture_of_other_formulas": [{"formula": "LiPaO3", "space_group": "Cmcm", "share_of_atoms": 0.75, "formation_energy_eV_per_atom": -3.414, "structure_is_from": "our own calculations"}, {"formula": "KPaO3", "space_group": "Pm-3m", "share_of_atoms": 0.25, "formation_energy_eV_per_atom": -3.368, "structure_is_from": "the Materials Project"}], "energy_above_that_mixture_meV_per_atom": 74}, "notes_on_the_results": {"notes": ["Through its 4 O, Li shares corners with 8 Pa. Through its 6 O, Pa shares corners with 6 Li and 6 Pa (Pa–O–Pa 140°). That count leaves out K.", "No moments survive from a start with parallel spins.", "The band gap is direct, at H. The valence bands are as high at Γ, to within 0.01 eV."]}, "run_times": {"relaxation_and_ground_state": ["The learned potential PET-MAD, first guess at the structure, which DFT may not use (20 atoms): 10 s on 4 vCPUs (AMD EPYC).", "r²SCAN single point, 3 runs (20 atoms): from 4 s (3×3×3 k-mesh) to 9 s (6×6×6 k-mesh) on 4 vCPUs (AMD EPYC), summing to 22 s.", "r²SCAN relaxation (20 atoms, 32 k-points, 6 steps): 10 s on 4 vCPUs (AMD EPYC).", "r²SCAN single point with band energies, 2 runs (20 atoms, 32 k-points): 6 s (bands at 4 k-points) and 19 s (bands at 21 k-points) on 4 vCPUs.", "r²SCAN+SOC single point with band energies, 2 runs (20 atoms, 3×3×3 k-mesh): 5 s (with a search for the band edges over many further k-points) and 11 s (bands at 7 k-points) on 16 vCPUs.", "Together these used 8.7 vCPU-minutes."]}}